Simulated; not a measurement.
{"formula": "GaTe", "space_group": "C2/m", "property": "an insulator's gap by GW with its levels iterated, and r²SCAN's screening held", "method": {"name": "evGW₀, starting from the crystal as relaxed in r²SCAN+rVV10", "program": "VASP 6.6.1; our DFT code", "as_run": ["evGW₀, by VASP on top of our DFT code's G₀W₀, on the structure that r²SCAN+rVV10 relaxed in our DFT code, without spin–orbit coupling or phonons. The levels in G are iterated, while the orbitals and the screening stay r²SCAN's."], "by_quantity": ["band gap, least direct gap: evGW₀"], "in_general": "The quasiparticle levels are put back into the Green's function until they reproduce themselves, while the orbitals and the screening stay r²SCAN's. That suits s and p semiconductors, and fails where r²SCAN's bands are poor. Spin–orbit coupling and phonons are left out. On nine simple solids it missed measured gaps, with phonons' effect removed, by 0.1 eV on average and 0.4 at worst. Our DFT code calculates the first step and VASP the further cycles. Our own scripts extrapolate the first step in plane waves and k-points, add the cycles' change, and interpolate onto denser bands."}, "notes": ["evGW₀, by VASP on top of our DFT code's G₀W₀, on the structure that r²SCAN+rVV10 relaxed in our DFT code, without spin–orbit coupling or phonons. The levels in G are iterated, while the orbitals and the screening stay r²SCAN's.", "Spin–orbit coupling on Te can narrow the gap by tenths of an eV or more where its p or d states form a band edge, above all a degenerate one."], "structure": {"cell": {"a": 17.595, "b": 4.084, "c": 10.542, "beta": 105.27}, "sites": [["Ga", "4i", 0.0629, 0, 0.0825], ["Ga", "4i", 0.2604, 0, 0.6987], ["Ga", "4i", 0.3623, 0, 0.5829], ["Te", "4i", 0.0409, 0, 0.3254], ["Te", "4i", 0.3395, 0, 0.3248], ["Te", "4i", 0.345, 0, 0.9481]], "relaxed_in": "r²SCAN+rVV10", "starting_structure": "a measured one from the Crystallography Open Database"}, "values": {"band_gap_by_evGW₀_in_eV": 2.03, "least_direct_gap_by_evGW₀_in_eV": 2.05}, "notes_on_the_results": {"notes": ["Band gap by evGW₀: 2.03 eV, indirect, from the zone-boundary point k = (1, 0, −0.5) to a point near k = (0.96, 0, −0.34). At their nearest, the two edges' k-points lie 0.10 Å⁻¹ apart. The least direct gap is 2.05 eV, at a point near k = (1, 0, −0.39). Here k is in the reciprocal axes of the conventional cell.", "Between the two edge states r²SCAN gives a gap of 1.34 eV, one step of GW from it gives 1.93 and evGW₀ gives 2.03.", "One step keeps only the share Z of the correction, 0.78 at the top and 0.79 at the bottom, and iterating the levels restores part of the rest.", "Convergence: the first step is our DFT code's, extrapolated in its k-mesh and basis, with a remainder that is fitted to higher cutoffs in small cells. What the cycles add to it is VASP's, on 6 k-points with the screening cut off at 100 eV. The numerical error is about ±0.11 eV, its largest part from the first step's extrapolations."], "on_the_method": {"caveats": ["The numerical error is about ±0.11 eV, its largest part from the first step's extrapolations."], "uncertainty_of_the_calculation": {"band gap": "0.11 eV"}}}, "run_times": {"this_calculation": ["Our DFT code, G₀W₀@r²SCAN quasiparticle energies with their ground state, 4 runs (12 atoms): from 65 s (3 k-points, 1,004 bands, 105 eV screening cutoff) to 9.9 min (10 k-points, 917 bands, 100 eV screening cutoff) on 16 vCPUs (Intel Xeon), summing to 23 min.", "Our DFT code, G₀W₀@r²SCAN quasiparticle energies with their ground state (12 atoms, 3 k-points, 917 bands, 100 eV screening cutoff): 2.6 min on 4 vCPUs (Intel Xeon).", "Our DFT code, G₀W₀@r²SCAN quasiparticle energies with their ground state (12 atoms, 3 k-points, 3,590 bands, 260 eV screening cutoff): 7.0 min on 60 vCPUs (AMD EPYC).", "Our DFT code, r²SCAN+rVV10 single point with band energies, 2 runs (12 atoms, 36 k-points): 19 s (bands at 1 k-point) and 37 s (bands at 8 k-points) on 4 vCPUs."]}}